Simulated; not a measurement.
{"formula": "Ti6Ge2Si", "space_group": "P-62m", "property": "optical response and colour of a metal", "method": {"name": "r²SCAN", "program": "dft", "known_error": "In our tests on 21 metals, its reflectance near 633 nm missed the measured one by 4 percentage points in the median, but by 19 to 28 in copper, TiN and AuAl₂, and in an earlier test by 38 in VN."}, "notes": ["The spectrum is that of independent particles, without local fields or spin–orbit coupling. The free electrons' damping isn't calculated, but taken as 0.1 eV. The transitions between bands are smeared by 0.1 eV, and their lifetimes, which would smooth peaks and dips, are left out.", "A reflectance is a flat surface's at normal incidence, and the colour is that of its mirror reflection in daylight. They and ε are means over polarisations. The film is free-standing and has that mean ε, and the sunlight is AM1.5G. The sphere is far smaller than the wavelength, and a value for a range is a mean over photon energy. The dip is the lowest clear local minimum from 390 to 750 nm, and its place is only rough.", "The lowest plasmon is taken as the first energy at which ε₁ rises through zero with an ε₂ under 2, or under 5 if that zero is sharp. The strongest peak of energy loss can lie far higher. Over 8 eV ε₁ often grazes zero, so the plasmon can be many eV wide, and another zero could have counted. Its energy hasn't been tested against measurement."], "structure": {"cell": {"a": 6.886, "c": 3.518}, "sites": [["Ti", "3f", 0.2534, 0, 0], ["Ti", "3g", 0.6005, 0, 0.5], ["Ge", "2c", "1/3", "2/3", 0], ["Si", "1b", 0, 0, 0.5]], "relaxed_in": "r²SCAN", "starting_structure": "a calculated one from the Open Quantum Materials Database"}, "values": {"unscreened_plasma_energy_of_free_electrons_eV": 2.63, "least_unscreened_plasma_energy_over_polarisations_eV": 1.67, "polarisation_of_plasmon_and_onset": "along c", "lowest_plasmon_eV": 18.16, "interband_onset_eV": null, "reflectance_percent": {"450 nm": 44, "550 nm": 44, "633 nm": 55, "650 nm": 57}, "permittivity_at_633_nm": {"ε1": -3.7, "ε2": 16}, "dip_in_reflectance": {"wavelength_nm": 480, "reflectance_percent": 42}, "interband_ε2": {"0.5 eV": 46, "0.75 eV": 30, "1 eV": 35, "1.25 eV": 42, "1.5 eV": 33, "2 eV": 15, "3 eV": 20, "5 eV": 10}, "plasmonic_quality_−ε1/ε2_at_633_nm": 0.23, "colour_CIELAB": {"L*": 73, "a*": 8, "b*": 2, "C*": 9}, "sunlight_absorbed_by_an_opaque_piece_percent": 45, "daylight_through_a_10_nm_film_percent": 33, "width_of_hyperbolic_range_eV": 0.0, "absorption_of_a_small_sphere_in_water_um2_per_um3": {"400 to 700 nm": 14, "700 to 1350 nm": 4.2}, "mean_interband_ε2_from_800_to_2500_nm": 37}, "ground_state": {"method": "r²SCAN", "program": "dft", "energy_above_hull_meV_per_atom": 0, "magnetic_order": "none"}, "notes_on_the_results": {"notes": ["The free electrons' plasma energy is 2.63 eV (1.7 across c and 3.9 along c). The plasmon is given for light polarised along c, where the crystal conducts best. That polarisation's ε₁ first rises through zero at 0.76 eV, but with an ε₂ of 21 that is too damped to count as a plasmon. The lowest zero that is sharp, or has little loss, is the plasmon at 18.16 eV.", "Up to 8 eV, the mean ε₂ of the transitions between bands has local peaks of 43 at 1.2 eV, 20 at 3.0 eV and 11 at 5.2 eV. For light polarised along c, the ε₂ of the transitions between bands is already over 1 at 0.3 eV, the lowest energy that is looked at, so no onset is given. A clear window, in which it stays under 1 just above the plasmon, is looked for only where the plasmon lies under 5 eV.", "At 633 nm, depending on the polarisation, it reflects 58% across c and 50% along c, a contrast of 8 points.", "Between 0.5 and 5 eV, a small sphere of it in water absorbs with its most prominent peak at 3.96 eV, where its cross-section for each volume is 51 μm² per μm³ and ε is −1.1 + 6.8i. The sphere's plasmon needs ε₁ near −3.5 and a small ε₂.", "From 0.3 eV, the lowest energy that is looked at, to 0.76 eV, ε₁ is negative for one polarisation and positive for another, and that is the widest of several such stretches. But to count as hyperbolic it has to be larger in size than ε₂ in both, and no such range is 0.05 eV wide. Within that stretch it comes nearest at 0.30 eV, where ε is 41 + 105i across c and −103 + 77i along c."]}, "run_times": {"this_property": ["r²SCAN single point with independent-particle optics (9 atoms, 588 k-points, 74 empty bands): 26 min on 4 vCPUs (AMD EPYC)."]}}